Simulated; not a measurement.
{"formula": "CeO2", "space_group": "Fm-3m", "property": "point defect", "of": {"defect": "interstitial Mg"}, "method": {"name": "HSE06 supercell at one k-point, with the atoms relaxed from where r²SCAN left them after a search in PBEsol, and corrected for its size, with r²SCAN's changes of energy in a larger supercell of 117 atoms", "program": "VASP 6.6.1, with our DFT code for the band gap and the permittivities, and pydefect 0.10.1 for the correction", "known_error": "This sort of defect wasn't checked systematically, but donors' levels deeper than 0.1 eV were 0.3 eV from measured ones on average, and anion vacancies' 0.5 eV; those tests had no larger supercell and no relaxation in the hybrid. This method failed a later check on impurities of many sorts, though it would have passed without the cases in Ge. It missed 11 of 52 measured levels, and we allowed at most a fifth. With each missed one put at a band edge, it was off by 17% of the gap on average, and a guess of mid-gap by 24%. That leaves out 54 more, which it hadn't settled or hadn't been run for. Of the 33 in hosts other than Ge it missed 2, and was off by 9%, against that guess's 24%."}, "notes": ["Charges from +2 to 0 were calculated, in a supercell of 60 atoms whose images lie 10.2 Å apart. There, at one mean-value k-point, away from Γ, VASP relaxed four defect structures with PBEsol, and then, with r²SCAN, the best at each charge that the defect held. A relaxation stops, often at its first step in the second functional, once it is predicted to gain under 4 meV more in the first or 8 meV in the second, and that gain is counted. One that runs out of steps may have up to 50 meV left. The size correction (after Kumagai and Oba) uses a static permittivity of 29.", "Only its likeliest places were calculated, so a lower one may have been missed. Only the nearest neighbours are listed, so longer bonds may be left out.", "The remaining notes are on the crystal's structure and ground state.", "The gap in r²SCAN is typically 20 to 30% too narrow, by our tests."], "caution": "Some of these results are doubtful; see the notes after them.", "values": {"host_band_gap_eV": 3.51, "stable_charges": null, "transition_levels": [{"charges": "+2/+1", "above_valence_band_eV": null, "below_conduction_band_eV": null}, {"charges": "+1/0", "above_valence_band_eV": null, "below_conduction_band_eV": null}]}, "structure": {"cell": {"a": 5.438}, "sites": [["Ce", "4a", 0, 0, 0], ["O", "8c", 0.25, 0.25, 0.25]], "relaxed_in": "r²SCAN", "starting_structure": "a measured one from the Crystallography Open Database"}, "ground_state": {"method": "r²SCAN", "program": "our DFT code", "energy_above_hull_meV_per_atom": 0, "magnetic_order": "none"}, "notes_on_the_results": {"notes": ["VASP then relaxed the perfect cell and two of the defect's structures in HSE06, on the same lattice. The perfect cell's atoms hardly moved. The valence-band top is the perfect cell's highest level, moved by r²SCAN's step from its k-point to the true top, and the gap of 3.5 eV is HSE06's by our DFT code.", "The study in r²SCAN has these doubts. An electron traps itself beside it by 0.38 eV, and in the perfect crystal by 0.26 eV, so the defect hardly binds it, and the energy and levels at a charge of +1 aren't counted. The hybrid started only from its structures, so a level beside a charge of +1 isn't settled here either.", "With r²SCAN, VASP also relaxed the states that are stable or nearly so in a larger supercell, of 117 atoms whose images lie 12.8 Å apart, and corrected them likewise. That changed their energies by 0.00 eV at +2 and −0.03 eV at +1. HSE06 wasn't run in that cell, and its energies at those charges are given the same changes.", "As the Fermi level rises through the gap, the defect's charge seems to go from +2 to +1, then 0. (+2/+1) isn't settled, and came out 3.07 eV above the valence-band top and 0.44 eV below the conduction-band bottom. (+1/0) isn't settled: at a charge of 0, a further electron may well be held like the one before it, but this method can't show by how much. It isn't known whether the defect can turn negative.", "Counting from the valence-band top, the study from r²SCAN's energies, in the same gap, has (+2/+1) at 3.14 eV; (+1/0) not settled. That study's energy at a charge of +1 isn't plain r²SCAN's, whose self-interaction tends to spread a carrier. The trapped electron's energy is taken from its orbital, as calculated in the same structure without that carrier. Not all of that study's levels are settled.", "At a charge of +2, it has 8 O at 2.25 to 2.28 Å. At a charge of +1, with one unpaired electron and 75% of the atoms' spin on one Ce, it has 8 O at 2.26 to 2.30 Å.", "The defect's own relaxation in HSE06 gained 0.01 eV at +2 and 0.04 eV at +1. With self-interaction taken out, the study in r²SCAN traps an electron 0.38 eV from the conduction-band bottom, at a charge of +1. Methods can differ by half an eV or more on such a carrier, even on one structure.", "The following capture's numbers are only for information, and aren't settled, since its level isn't. At a charge of +1 the defect can capture a hole from the valence-band top, which frees 3.07 eV. The atoms then move, by 1.0 amu^½ Å in mass-weighted distance, and give 0.65 eV to phonons, so the emission peaks at 2.42 eV. Of that relaxation, 0.25 eV is the correction for the cell's size, mostly for the ions' polarisation beyond it. The motion and its forces are only those within the cell. By the forces that set off that motion, the phonons' mean energy is 66 meV, and so the Huang–Rhys factor is 9.8. That makes the band 0.49 eV wide at half its height in the cold, and 0.53 eV at 300 K. The two states' parabolas cross 2.3 eV up, which is the classical barrier to capture without light. Any error in HSE06's gap passes into these energies.", "Much of the conduction-band bottom lies on Ce, whose 4f levels r²SCAN misplaces, so the defect's levels are less sure than usual.", "HSE06 often makes so wide a gap too narrow, by a few tenths of an eV or, in the widest, by over 2 eV, so levels may lie further from one edge or both than is given, and one just inside the true gap may be missed.", "This defect has settled charges or levels only in r²SCAN, so no other functional confirms them.", "Across a series of dopants between the atoms in this crystal, r²SCAN, HSE06 and DD-RSH-CAM mostly agree on the trend of the levels that all three give as values. Among 6 dopants, 20 pairs of those levels have the same charges and lie at least 5% of the gap apart in some functional, and all three put 16 of these pairs in the same order. That leaves out any level that one of them doesn't settle, on which they may agree less."]}, "run_times": {"this_property": ["Our DFT code, r²SCAN single point (3 atoms, 6×6×6 k-mesh): 2 s on 4 vCPUs (AMD EPYC).", "Our DFT code, HSE06 single point with band energies (3 atoms, 6×6×6 k-mesh, bands at 4 k-points): 15 s on 16 vCPUs (AMD EPYC).", "Our DFT code, r²SCAN single point with band energies (3 atoms, 432 k-points, bands at 4 k-points): 3 s on 4 vCPUs (AMD EPYC).", "Our DFT code, r²SCAN DFPT Γ-point phonons, permittivity and Born charges with their ground state (3 atoms, 7×7×7 k-mesh, 8×8×8 k-mesh for the field's response in a reduced basis, 12×12×12 k-mesh for the sum of the electric susceptibility): 41 s on 4 vCPUs (AMD EPYC).", "pydefect, finite-size charge corrections, 13 runs: 1 to 4 s each on 4 vCPUs (AMD EPYC), summing to 28 s.", "Its runs, timed or not, include those on the perfect crystal, and the semilocal search for the defect's structures."]}}